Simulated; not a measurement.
{"property": "capture of carriers at a defect's level", "host": "wurtzite AlN", "formula": "AlN", "space_group": "P6_3mc", "defect": "Be on a site of Al next to Be on a site of Al", "symbol": "Be_Al–Be_Al", "level": "(-1/-2)", "series": ["Capture at the levels of Be_Al–Be_Al in wurtzite AlN", "Capture at the (-1/-2) level of Be_Al in wurtzite AlN, alone and with a neighbouring defect"], "method": "Every value is calculated by DFT, and not measured, in our plane-wave PAW DFT code. Each is under its method's name: the screened hybrid HSE06; DD-r²SCAN, which is r²SCAN with a share of 1/ε∞ = 0.236 of unscreened exact exchange; the middle-range hybrid HISS; or plain r²SCAN, whose gap is too narrow. The cell has 160 sites, on r²SCAN's lattice, with one mean-value k-point and smooth cutoffs centred on 480 eV (HSE06 and HISS) and 510 eV (DD-r²SCAN and r²SCAN). Each charge's start came from a search of many sites, shapes and spins in r²SCAN and HSE06, on an earlier build. HSE06 relaxed those starts. To find two states that a downhill path joins, one charge's structure is then given the other charge and relaxed. Each method relaxed both states at those spins, and followed each along the line through the minima, with closed shells kept unpolarised. Lower electronic states were searched for at both minima's structures, and not at the other points. The points take a looser SCF tolerance than the default, which moved a test's energy by under 0.2 meV. Where the carrier leaves its orbital on the defect, the difference of the two curves is extended as a straight line. Levels have Kumagai and Oba's correction (Phys. Rev. B 89, 195205), and count from that method's own band edges. The ions beyond the cell are added, as a second vibration that a point charge displaces, to the relaxation energies, Huang–Rhys factors, light, barriers and cross-sections. Cross-sections follow Alkauskas, Yan and Van de Walle (Phys. Rev. B 90, 075202), on each method's anharmonic curves. All take HSE06's electron–phonon coupling with the bands within 26 meV of the edge, uncorrected for the cell's charge, and a point charge's Sommerfeld factor at HSE06's harmonic mean mass. That analysis is by our own code. There is no spin–orbit coupling, dispersion term, vibrational entropy or narrowing of the gap by vibrations.", "lab_check": {"result": "This kind missed most of the marks that were set before it was compared with measurements. Only its levels passed. The figures are HSE06's, mostly for Si, Ge and GaN, and no gate oxide or silicon nitride was checked.", "levels": "Passed in HSE06 and DD-r²SCAN, and missed in the other two. 55 of 57 were found, and missed by 0.13 eV on average (10% of the gap), and by up to 0.67. DD-r²SCAN's missed by 0.13, HISS's by 0.18 and r²SCAN's by 0.28. Differences within a host missed by 0.14 eV, which is 90% of their mean size, though those over 0.2 eV had the right sign in 93% of pairs. The only three in oxides (Ga₂O₃ and ZnO) were all about 0.4 eV too shallow (34 to 71% of their depth). HSE06's gaps of GaN and AlN are 8% too narrow, and the other hybrids' 5 to 16% too wide. Oxides' gaps may be further off.", "relaxation_energies": "Missed. 20 were too large by 0.17 eV on average (53% of the measured mean), as an offset and not a factor, and the other hybrids' were larger still. In GaN about 0.07 eV of that comes from how the measured ones are defined. Changes within a host were good to 28%, and those over 0.1 eV had the right sign in 96% of pairs. Ten phonon energies were 37% too low, largely as they leave out the ions beyond the cell.", "light": "Missed. All 16 energies were too low, by 0.45 eV on average (17%; DD-r²SCAN's missed by 12% and HISS's by 11%) and by up to 1.3 in ZnO, though changes over 0.2 eV within a host all had the right sign. Ten widths in GaN were within 11% on average, but their order was unreliable.", "cross_sections": "Missed badly. 30 of 44 got a value. The 16 that release under three times their relaxation energy were off by a median factor of 10, and by up to 10⁵. The other 14 were off by a median factor of about 6,000, and by up to 10¹⁰ or more, nearly all too low, as were all 7 at attractive centres.", "barriers": "Missed. The cross-sections' own had a value for only 11, which missed by 0.02 eV on average, or as much as their size. Of the 16 classical barriers on the curves, 8 were under 0.1 eV, and the rest were 0.12 to 2.3 eV. So a high barrier or a small cross-section here doesn't show that the real capture is slow."}, "known_error": "A random sample, of 69 levels of 25 defects, was repeated in HSE06 in a cell about twice as large, at one k-point. In gaps over 2 eV the levels moved by 0.3% of the gap on average, the relaxation energies by 1.5% of their mean and the barriers by 5% of theirs. In narrower gaps those were 1.3%, 7% and 27%, the last mostly in a few cases. Cross-sections typically moved under twofold, but at worst by over 10⁵ (in Ge). By the later, fuller set of those repeats, about one in nine distances between the minima, and one in seven Huang–Rhys factors, moved by 10% or more. Searching 26 crossings in all coordinates changed their barriers by about 20% of their mean, and lowered 5 by over 0.1 eV. In a small cell, VASP's HSE06 repeated 172 sums of the two relaxation energies to 0.3% of their mean in the wider gaps, and to 0.5% in the narrower. In one more it ended in another electronic state, and was 55% higher. A barrier that rests on an extended curve is rough. Searching 61 defects again, with three times the random moves, found a lower state at 7 of their 183 stable charges (4%).", "definitions": "Q is the mass-weighted distance along the straight line from the higher charge's minimum (x = 0) to the lower's (x = 1). A charge's relaxation energy is its energy at the other's structure above its own minimum. Its phonon energy is from the cell's curvature along Q about that minimum, and its Huang–Rhys factor counts the phonons in its relaxation. A barrier on the curves is the least classical energy at which the two states meet, with the carrier at its band's edge. Tunnelling or a crossing off the line can make a real activation energy far lower, and a repulsive centre's field adds to it. Marcus's is (released − λ)²/4λ, for the mean relaxation energy λ, where the two are within twofold. A capture is inverted if it releases more than the final charge's relaxation energy. Light's energies are vertical ones, between the level and that band's edge. They're given where they lie in the gap and both charges keep the carrier on the defect, and don't show that it glows. A width is at half height, for a Gaussian. It takes one vibration along the line for all those in the cell, and so is narrower than they would give wherever soft and stiff ones both take part. A cross-section is for direct capture by many phonons alone, into one final structure, and is the coefficient over √(3kT/m), with the density-of-states mass. It leaves out capture through excited or hydrogen-like states, other vibrations, Auger capture and light, so a real one can be far larger. The carrier is taken to be in its band, though many oxides trap holes by themselves. A host's atom between the sites, with an empty site beside it, has sometimes just swung aside by about 1 Å, with its bonds whole. A small v is a vacancy.", "notes_with_values_in_HSE06_unless_they_name_another_method": ["Some of these results are doubtful; see the notes after them."], "band_gap_eV": {"HSE06": 5.59, "DD-r²SCAN": 6.65, "HISS": 6.62, "r²SCAN": 4.91}, "level_above_valence_band_eV": {"HSE06": 1.91, "DD-r²SCAN": 2.49, "HISS": 2.45, "r²SCAN": 1.39}, "distance_between_the_minima_u½Å": {"HSE06": 2.19, "DD-r²SCAN": 2.23, "HISS": 2.27, "r²SCAN": 2.08}, "longest_move_of_an_atom_Å": {"HSE06": 0.49, "DD-r²SCAN": 0.5, "HISS": 0.51, "r²SCAN": 0.47}, "part_of_each_relaxation_energy_from_ions_beyond_the_cell_eV": 0.2, "states": [{"charge": -1, "net_spin_μB": 1, "structure_in_HSE06": "One Be lies 0.41 Å from a 4-fold site of Al, with 3 N at 1.70 to 1.73 Å. One Be lies on a 4-fold site of Al, with 4 N at 1.77 to 1.84 Å. Those two atoms are 3.47 Å apart.", "relaxation_energy_eV": {"HSE06": 1.15, "DD-r²SCAN": 1.37, "HISS": 1.54, "r²SCAN": 0.82}, "phonon_energy_meV": {"HSE06": 47, "DD-r²SCAN": 49, "HISS": 50, "r²SCAN": 46}, "Huang_Rhys_factor": {"HSE06": 22.0, "DD-r²SCAN": 26.0, "HISS": 29.0, "r²SCAN": 15.0}}, {"charge": -2, "net_spin_μB": 0, "structure_in_HSE06": "One Be lies on a 4-fold site of Al, with 4 N at 1.79 to 1.88 Å. One Be lies on a 4-fold site of Al, with 4 N at 1.78 to 1.88 Å. Those two atoms are 2.95 Å apart.", "relaxation_energy_eV": {"HSE06": 1.4, "DD-r²SCAN": 1.46, "HISS": 1.5, "r²SCAN": 1.33}, "phonon_energy_meV": {"HSE06": 69, "DD-r²SCAN": 69, "HISS": 69, "r²SCAN": 69}, "Huang_Rhys_factor": {"HSE06": 19.0, "DD-r²SCAN": 20.0, "HISS": 21.0, "r²SCAN": 18.0}}], "electron_capture": {"reaction": "Be_Al–Be_Al(-1) + e⁻ → Be_Al–Be_Al(-2)", "centre": "repulsive", "energy_released_eV": {"HSE06": 3.69, "DD-r²SCAN": 4.16, "HISS": 4.17, "r²SCAN": 3.52}, "barrier_on_the_curves_eV": {"DD-r²SCAN": "over 2.5", "HISS": "over 2.5"}, "Marcus's_barrier_eV": {"HSE06": 1.14, "DD-r²SCAN": 1.33, "HISS": 1.15, "r²SCAN": 1.39}, "emitted_light_eV": {"HSE06": 2.28, "DD-r²SCAN": 2.69, "HISS": 2.67, "r²SCAN": 2.19}, "its_width_at_0_K_eV": {"HSE06": 0.56, "DD-r²SCAN": 0.57, "HISS": 0.57, "r²SCAN": 0.56}, "absorbed_light_that_frees_the_carrier_eV": {"HSE06": 4.83, "DD-r²SCAN": 5.53, "HISS": 5.71, "r²SCAN": 4.34}, "direct_multiphonon_cross_section_at_300_K_cm²": {"HSE06": "under 1e-24", "DD-r²SCAN": "under 1e-24", "HISS": "under 1e-24", "r²SCAN": "under 1e-24"}, "in_HSE06": {"coupling_eV_per_u½Å": 0.0062, "coupling_taken_at": "Be_Al–Be_Al(-1)", "Sommerfeld_factor_at_300_K": 0.0077}}, "hole_capture": {"reaction": "Be_Al–Be_Al(-2) + h⁺ → Be_Al–Be_Al(-1)", "centre": "attractive", "energy_released_eV": {"HSE06": 1.91, "DD-r²SCAN": 2.49, "HISS": 2.45, "r²SCAN": 1.39}, "barrier_rests_on_an_extended_curve_in": "HSE06, DD-r²SCAN, HISS and r²SCAN", "barrier_on_the_curves_eV": {"HSE06": "0.2 to 0.4, by where the extension begins", "DD-r²SCAN": "0.4 to 0.8, by where the extension begins", "HISS": "0.2 to 0.4, by where the extension begins", "r²SCAN": "0.0 to 0.3, by where the extension begins"}, "Marcus's_barrier_eV": {"HSE06": 0.08, "DD-r²SCAN": 0.2, "HISS": 0.14, "r²SCAN": 0.02}, "emitted_light_eV": {"HSE06": 0.76, "DD-r²SCAN": 1.12, "HISS": 0.9, "r²SCAN": 0.56}, "absorbed_light_that_frees_the_carrier_eV": {"HSE06": 3.31, "DD-r²SCAN": 3.95, "HISS": 3.95, "r²SCAN": 2.72}, "no_cross_section": "The curves give none."}, "agreement_between_methods": {"the_level_lies": {"in the gap's lower half": "HSE06, DD-r²SCAN, HISS and r²SCAN"}, "the_electron's_capture_is": {"inverted": "HSE06, DD-r²SCAN, HISS and r²SCAN"}, "the_hole's_capture_is": {"inverted": "HSE06, DD-r²SCAN, HISS and r²SCAN"}, "range_of_λ_among_the_hybrids_as_percent_of_its_mean": 18}, "atoms_in_HSE06": {"orbital_that_takes_the_carrier": "By Löwdin's projections at x = 0.4 and one k-point, which can make like atoms differ, it has 64% on N4 (mostly p) and 7% on N7 (mostly p), and 2% on the half of the atoms that is furthest from the defect.", "bonds_and_near_distances_that_change_most_Å_from_-1_to_-2": ["N4–Be1 2.605 → 1.795", "N3–Be1 1.726 → 1.880", "N2–Be1 1.726 → 1.878", "N1–Be1 1.704 → 1.817", "N7–Be2 1.836 → 1.875", "N6–Be2 1.812 → 1.849"], "columns": "atom | place at x = 0, in Å from the defect's middle | move to x = 1, in Å | moments at x = 0 and 1, in μB | Bader charges likewise", "nearest_atoms": ["Be1 | 0.00 0.92 -1.47 | 0.00 -0.03 0.49 | 0.02 0.00 | 1.72 1.72", "Be2 | 0.00 -0.92 1.47 | 0.00 0.09 -0.05 | 0.02 0.00 | 1.72 1.72", "N1 | 0.00 -0.77 -1.67 | 0.00 -0.03 0.03 | 0.02 0.00 | -2.48 -2.47", "N2 | -1.48 1.78 -1.65 | -0.03 0.01 0.03 | 0.02 0.00 | -2.48 -2.47", "N3 | 1.48 1.78 -1.65 | 0.03 0.01 0.03 | 0.02 0.00 | -2.48 -2.47", "N4 | 0.00 0.82 1.13 | 0.00 0.03 -0.32 | 0.67 0.00 | -1.79 -2.47", "N5 | 1.50 -1.73 0.87 | 0.01 0.00 0.00 | 0.00 0.00 | -2.47 -2.47", "N6 | -1.50 -1.73 0.87 | -0.01 0.00 0.00 | 0.00 0.00 | -2.47 -2.47", "N7 | 0.00 -0.86 3.31 | 0.00 0.00 -0.01 | 0.06 0.00 | -2.43 -2.47"]}, "curves_in_HSE06": {"columns": "x | Q in u½Å | the cell's energy in eV above its own minimum, of Be_Al–Be_Al(-1) | of Be_Al–Be_Al(-2). Brackets mark a point that the curve leaves out, as one charge's electrons are changing their state there or before it, and a dash one that wasn't obtained.", "points": ["-1.38 | -3.02 | 2.603 | 5.386", "-1.02 | -2.23 | 1.400 | 3.944", "-0.67 | -1.47 | 0.605 | 2.822", "-0.34 | -0.75 | 0.153 | 1.939", "0.00 | 0.00 | 0.000 | 1.204", "0.20 | 0.44 | 0.050 | 0.845", "0.40 | 0.88 | 0.190 | 0.535", "0.60 | 1.31 | 0.405 | 0.275", "0.80 | 1.75 | 0.670 | 0.082", "1.00 | 2.19 | (0.948) | 0.000", "1.27 | 2.79 | (1.338) | 0.273", "1.39 | 3.04 | – | 0.646", "1.53 | 3.34 | – | 1.474", "1.64 | 3.60 | – | 2.690"]}, "host_crystal": {"primitive_cell_Å": ["3.1071 0.0000 0.0000", "-1.5536 2.6908 0.0000", "0.0000 0.0000 4.9789"], "supercell_matrix": [[-4, 0, 0], [1, -2, 2], [2, 5, 0]], "nearest_image_Å": 12.4, "means_over_directions_in_r²SCAN": {"optical_permittivity": 4.24, "static_permittivity": 8.23, "mean_longitudinal_optical_phonon_meV": 113}, "masses_of_one_band_and_valley_in_HSE06": {"electron": {"density_of_states": 0.3, "harmonic_mean": 0.3}, "hole": {"density_of_states": 1.6, "harmonic_mean": 0.64}}}, "notes_on_the_results": {"notes_with_values_in_HSE06_unless_they_name_another_method": ["This Be_Al–Be_Al(-2) lies 0.03 eV above the lowest that was found at that charge. The level between the two charges' lowest states is at 1.88 eV from the valence band's edge.", "In the search for starts this pair at -2 lay above its separated parts at every Fermi level, so there it isn't bound, and would last only while they can't move.", "In HSE06, DD-r²SCAN, HISS and r²SCAN the range of the hole's barrier includes an extension from a point at which two orbitals seem to mix, which tends to be too high.", "In HSE06, DD-r²SCAN, HISS and r²SCAN the carrier changes its orbital on the defect between the minima. The curves keep to one orbital, so barriers beyond that change are less sure.", "In HISS the bound on the electron's barrier holds only on this straight line. Two parabolas with the mean relaxation energy would cross at under half that height, so a bent path may be far lower."]}, "run_times": ["HSE06 relaxation and search for lower electronic states in our DFT code, 3 runs (160 atoms): 15 to 22 s each on one H100.", "HSE06 in our DFT code: both charges' relaxations, the points of both curves, and the searches for lower electronic states (160 atoms): 109 s on one H100.", "HSE06 relaxation of the perfect supercell, and band edges in the primitive cell, in our DFT code (160 atoms): 16 s on one H200.", "HSE06 electron–phonon couplings with the band edges in our DFT code (160 atoms): 77 s on one H100.", "DD-r²SCAN in our DFT code: both charges' relaxations, the points of both curves, and the searches for lower electronic states (160 atoms): 153 s on one H100.", "DD-r²SCAN relaxation of the perfect supercell, and band edges in the primitive cell, in our DFT code (160 atoms): 17 s on one H200.", "HISS in our DFT code: both charges' relaxations, the points of both curves, and the searches for lower electronic states (160 atoms): 161 s on one H100.", "HISS relaxation of the perfect supercell, and band edges in the primitive cell, in our DFT code (160 atoms): 34 s on one H200.", "r²SCAN in our DFT code: both charges' relaxations, the points of both curves, and the searches for lower electronic states (160 atoms): 576 s on 32 vCPUs (Intel Xeon Platinum 8488C).", "r²SCAN relaxation of the perfect supercell, and band edges in the primitive cell, in our DFT code (160 atoms): 12 s on one H200."]}